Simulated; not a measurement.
{"formula": "YAuSn", "space_group": "P6_3mc", "property": "surface energy and work function", "of": {"face": "(1 0 -1 2)", "terminations": ["half a plane of Au, with Sn at 0.57 Å beneath it as cut", "half a plane of Au, with Sn at 1.26 Å beneath it as cut"]}, "method": {"name": "r²SCAN on a slab", "program": "dft", "known_error": "In our r²SCAN tests, work functions were 0.2 eV too low on average and up to 0.7 (37 faces of 16 crystals), and five elements' mean surface energies within 21% of measurement; compounds' are untested."}, "notes": ["The surface stress is rough: in our test on one face of a metal, it went from 0.8 to 1.9 N/m with the mesh and the thickness.", "The cut leaves half of one plane on each side, and a face that ends in a whole plane can have very different values.", "The cut breaks 13.6 Y–Au (2.98 to 3.65 Å), 11.7 Y–Sn (3.18 to 3.39 Å), 7.8 Au–Sn (2.81 to 2.96 Å) and 3.9 Y–Y (3.74 Å) bonds per nm², for the two new faces together.", "The slab's two sides differ, so its energy and stress are their means, and any pair of numbers is in the order of the terminations.", "The slab is bare and stoichiometric. A learned potential (PET-OMat) chose its cut and starting positions, from which r²SCAN relaxed it, with its middle held. A reconstruction may have been missed, and no other thickness was tried.", "The values leave out spin–orbit coupling.", "The remaining notes are on the crystal's structure and ground state.", "A real form can lie above another if it is made at high pressure or temperature. DFT can also misrank two forms, as r²SCAN puts rutile above anatase, and hcp Co above bcc."], "caution": "Some of these results are doubtful; see the notes after them.", "values": {"mean_surface_energy_J_per_m2": 1.11, "work_function_eV": [3.6, 4.17], "mean_tensile_surface_stress_averaged_over_directions_N_per_m": 0.9, "outer_atoms_move_out_from_slab_middle_A": [{"Au": -0.63}, {"Au": -0.6}]}, "structure": {"cell": {"a": 4.669, "c": 7.481}, "sites": [["Y", "2a", 0, 0, 0], ["Au", "2b", "1/3", "2/3", 0.1712], ["Sn", "2b", "1/3", "2/3", 0.775]], "relaxed_in": "r²SCAN", "starting_structure": "a measured one from the Crystallography Open Database", "slab": {"atoms": 60, "thickness_A": 13.7, "surface_cell": {"a": 9.34, "b": 11.02, "gamma": 90.0}}}, "ground_state": {"method": "r²SCAN", "program": "dft", "energy_above_hull_meV_per_atom": 51, "magnetic_order": "none"}, "notes_on_the_results": {"notes": ["Relaxing moves Au atoms by up to 1.0 Å, so the values are of a face that has rearranged, and may no longer end as it was cut.", "Another cut of this face gives 1.08 J/m², as the mean of its two sides.", "The remaining notes are on the crystal's structure and ground state.", "The crystal lies 51 meV per atom above another structure of this formula, one built by analogy with a form of HoAuSn, in space group F-43m."]}, "run_times": {"this_property": ["The learned potential PET-OMat, first guess at the structure, which DFT may not use (6 atoms): 9 s on 4 vCPUs (Intel Xeon).", "The learned potential PET-OMat, screening and relaxations of candidate slabs, 3 runs (at most 112 atoms): from 27 s (1 face) to 4.5 min (12 faces) on 16 vCPUs, summing to 6.0 min.", "r²SCAN relaxation in a fixed cell, 6 runs (cell with vacuum): from 13 s (12 atoms, 64 k-points, 4 steps) to 4.9 min (60 atoms, 16 k-points, 7 steps) on 16 vCPUs (AMD EPYC), summing to 11 min.", "r²SCAN single point, 7 runs: from 31 s (12 atoms, 756 k-points) to 3.2 min (60 atoms, 30 k-points, cell with vacuum) on 16 vCPUs (AMD EPYC), summing to 10 min.", "r²SCAN single point, 4 runs: from 26 s (6 atoms, 1,296 k-points) to 1.9 min (6 atoms, 1,632 k-points) on 4 vCPUs (AMD EPYC), summing to 4.7 min.", "Together these used 7.6 vCPU-hours.", "These runs were for 6 cuts of its faces together."]}}